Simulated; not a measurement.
{"formula": "CdZn4Te4Se", "space_group": "Imm2", "property": "point defect", "of": {"defect": "V on Zn's site", "site": ["Zn", "4d", 0, 0.4032, 0.0313]}, "method": {"name": "r²SCAN+rVV10 supercell at one k-point, searched from several starting structures in PBEsol, corrected for its size, and set against HSE06's band edges", "program": "VASP 6.6.1, with our DFT code for the band edges and the permittivity, and pydefect 0.10.1 for the correction", "known_error": "Twenty-nine levels of Ti to Cu, nearly all in tetrahedral semiconductors, were 0.2 eV from measured ones on average, but both in gaps of over 3.5 eV were 0.8 too high; formation energies were 0.5 eV off for Schottky and Frenkel pairs, nearly all in halides, and a like calculation of neutral oxygen vacancies was 0.8 eV off."}, "notes": ["Where V has a partly filled d or f shell, its levels are less sure, since r²SCAN misplaces such a shell.", "The remaining notes are on the crystal's structure and ground state.", "The gap in r²SCAN+rVV10 is typically 20 to 30% too narrow, by our tests.", "With spin–orbit coupling a gap in r²SCAN+rVV10 is usually too narrow, so it needn't be nearer the real one than the gap without."], "caution": "Some of these results are doubtful; see the notes after them.", "structure": {"cell": {"a": 4.304, "b": 21.417, "c": 6.097}, "sites": [["Cd", "2a", 0, 0, 0], ["Zn", "4d", 0, 0.2029, 0.0334], ["Zn", "4d", 0, 0.4032, 0.0313], ["Te", "4d", 0, 0.1029, 0.2845], ["Te", "4d", 0, 0.3027, 0.2844], ["Se", "2b", 0, 0.5, 0.2459]], "relaxed_in": "r²SCAN+rVV10", "starting_structure": "a calculated one, made by putting other elements into a structure from the Materials Project or the Crystallography Open Database and relaxing it with the learned potential PET-OMat"}, "values": {"host_band_gap_eV": 2.03, "stable_charges": [1, 0], "transition_levels": [{"charges": "+1/0", "above_valence_band_eV": 0.86, "below_conduction_band_eV": 1.17}], "formation_energy_with_fermi_level_at_valence_band_top_eV": {"+2": 1.07, "+1": 0.45, "0": 1.31, "-1": 3.51, "-2": 5.98}, "formation_energy_with_fermi_level_in_mid_gap_eV": 1.31, "growth_for_these_energies": {"favours_the_defect": "most", "chemical_potentials_from_elements_at_0_K_eV": {"V": -0.51, "Zn": -0.04}, "in_equilibrium_with": ["the phases into which the crystal would decompose, in its place", "solid ZnSe from the Materials Project", "solid VSe from the Materials Project"]}, "unpaired_electrons": {"+1": 2, "0": 3}, "capture_of_a_carrier": {"charge_before": 1, "captures": "electron", "zero_phonon_line_eV": 1.17, "relaxation_energy_eV": 0.24, "mean_phonon_energy_meV": 18, "huang_rhys_factor": 13.5, "classical_barrier_to_nonradiative_capture_eV": 0.88, "emission_peak_if_radiative_eV": 0.92, "emission_width_at_300_K_eV": 0.27}}, "ground_state": {"method": "r²SCAN+rVV10", "program": "our DFT code", "energy_above_hull_meV_per_atom": 13, "magnetic_order": "none"}, "notes_on_the_results": {"notes": ["Charges from +3 to −3 were calculated, in a supercell of 50 atoms whose images lie 10.5 Å apart. There, at one mean-value k-point, away from Γ, VASP relaxed 42 defect structures with PBEsol, and then, with r²SCAN+rVV10, the best at each charge that the defect held. A relaxation stops, often at its first step in the second functional, once it is predicted to gain under 4 meV more in the first or 8 meV in the second, and that gain is counted. One that runs out of steps may have up to 50 meV left. The size correction (after Kumagai and Oba) uses a static permittivity of 10.3. Of two sites it is on the one that is lowest at a charge of +3, by 0.18 eV in PBEsol. Its other charges were started only there, and on another site its levels may differ.", "Aligned by the mean electrostatic potential, HSE06's valence-band top lies 0.26 eV below r²SCAN+rVV10's, and its conduction-band bottom 0.22 eV above r²SCAN+rVV10's, whose gap is 1.55 eV with the supercell's settings. These values leave out spin–orbit coupling, which narrows the ground state's gap by 0.23 eV. Unless it is said below, a deep level stays put while those edges move, so its depth changes by that edge's shift.", "No negative state was found to be stable in the gap (though the crossing (0/−1) lies only 0.17 eV inside the conduction band).", "At a charge of +1, with two unpaired electrons and 88% of the atoms' spin on one V, it has 1 Se at 2.43 Å and 3 Te at 2.66 Å, where Zn had 1 Se at 2.45 Å and 3 Te at 2.64 Å. At a charge of 0, with three unpaired electrons and 93% of the atoms' spin on one V, it has 1 Se at 2.48 Å and 3 Te at 2.74 Å, where Zn had 1 Se at 2.45 Å and 3 Te at 2.64 Å, and lies 0.3 Å off the site.", "These energies put the crystal 13 meV per atom above its competing phases of other formulas, which is within the functional's error, so it is taken as level with them, which narrows the chemical potentials' range or fixes them.", "At a charge of +1 the defect can capture an electron from the conduction-band bottom, which frees 1.17 eV. The atoms then move, by 3.6 amu^½ Å in mass-weighted distance, and give 0.24 eV to phonons, so the emission peaks at 0.92 eV. Of that relaxation, 0.06 eV is the correction for the cell's size, mostly for the ions' polarisation beyond it. The motion and its forces are only those within the cell. By the forces that set off that motion, the phonons' mean energy is 18 meV, and so the Huang–Rhys factor is 14. That makes the band 0.16 eV wide at half its height in the cold, and 0.27 eV at 300 K. The two states' parabolas cross 0.88 eV up, which is the classical barrier to capture without light. Any error in HSE06's gap passes into these energies. Stiff modes rule the phonons' mean energy, so the Huang–Rhys factor is a lower bound. This isn't the light of a transition within V's own d or f shells, which wasn't calculated. In our tests in GaN, this method's emission peaks were 0.15 to 0.9 eV too low.", "With the Fermi level at the valence-band top, the formation energy is 1.71 eV at a charge of +3 and 9.09 eV at −3. By these runs those charges are never stable, and in a larger cell the defect may not keep them.", "At a charge of +2, where it isn't stable, the last carriers may be the band's own, which only so small a cell holds near the defect. Only the nearest neighbours are listed, so longer bonds may be left out."]}, "run_times": {"this_property": ["Our DFT code, r²SCAN single point, 2 runs (10 atoms): 8 s (36 k-points) and 19 s (200 k-points) on 4 vCPUs (AMD EPYC 9R45).", "Our DFT code, r²SCAN single point with band energies, 2 runs (10 atoms, 36 k-points): 14 s (bands at 4 k-points) and 42 s (bands at 60 k-points) on 4 vCPUs (Intel Xeon).", "Our DFT code, HSE06 single point (10 atoms, 48 k-points): 87 s on 16 vCPUs (AMD EPYC).", "Our DFT code, r²SCAN single point with band energies (10 atoms, 100 k-points, bands at 4 k-points): 13 s on 4 vCPUs (AMD EPYC).", "Our DFT code, r²SCAN DFPT Γ-point phonons, permittivity and Born charges with their ground state (10 atoms, 64 k-points, 432-point k-mesh for the density and further k-points of its own for the field's response): 2.0 min on 16 vCPUs (AMD EPYC).", "pydefect, finite-size charge corrections, 45 runs: 1 to 3 s each on 4 vCPUs, summing to 1.7 min.", "Its runs, timed or not, include those on the perfect crystal, and any on an element, but not those behind its hull of competing phases."]}}